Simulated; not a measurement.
{"formula": "SrPtGeSi", "space_group": "Cmcm", "property": "band gap", "method": {"name": "HSE06, without phonons or spin–orbit coupling", "program": "dft", "known_error": "In our tests HSE06 closed several narrow gaps, of up to 0.3 eV, and an optical one of 0.75 eV. A zero can also be false where the real crystal has a lower symmetry."}, "structure": {"cell": {"a": 4.431, "b": 17.636, "c": 4.242}, "sites": [["Sr", "4c", 0, 0.1076, 0.25], ["Pt", "4c", 0, 0.3156, 0.25], ["Ge", "4c", 0, 0.4591, 0.25], ["Si", "4c", 0, 0.7511, 0.25]], "relaxed_in": "r²SCAN", "starting_structure": "a guess, made by putting other elements into another crystal's structure, and relaxing or resizing it with learned potentials"}, "values": {"band_gap_eV": 0.0, "band_gap_with_spin_orbit_eV": null}, "ground_state": {"method": "r²SCAN", "program": "dft", "energy_above_hull_meV_per_atom": 0, "band_gap_eV": 0.0, "band_gap_with_spin_orbit_eV": 0.0, "magnetic_order": "none"}, "notes_on_the_results": {"notes": ["HSE06 with spin–orbit coupling wasn't run, since so plain a metal would have no gap with it either."]}, "run_times": {"this_property": ["HSE06 single point with band energies (8 atoms, 100 k-points, bands at 10 k-points): 2.0 min on 16 vCPUs (AMD EPYC)."]}}